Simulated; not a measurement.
{"formula": "Pr2AlGe6", "space_group": "C2/m", "property": "surface energy and work function", "of": {"face": "(1 1 -1)", "terminations": ["3 Ge, with 2 Pr at 0.27 Å beneath it as cut", "2 Ge, with Al at 0.09 Å beneath it as cut"]}, "method": {"name": "r²SCAN on a slab", "program": "our DFT code", "known_error": "In our r²SCAN tests, work functions were 0.2 eV too low on average and up to 0.7 (37 faces of 16 crystals), and five elements' mean surface energies within 21% of measurement; compounds' are untested."}, "notes": ["The surface stress is rough: in our test on one face of a metal, it went from 0.8 to 1.9 N/m with the mesh and the thickness.", "The cut breaks 14.4 Pr–Ge (3.15 to 3.40 Å), 4.3 Ge–Ge (2.55 to 2.61 Å), 2.9 Al–Ge (2.58 to 2.67 Å) and 2.9 Pr–Al (3.36 to 3.40 Å) bonds per nm², for the two new faces together.", "The slab's two sides differ, so its energy and stress are their means, and any pair of numbers is in the order of the terminations.", "The slab is bare and stoichiometric. A learned potential (PET-OMat) chose its cut and starting positions, from which r²SCAN relaxed it, with its middle held. A reconstruction may have been missed, and no other thickness was tried.", "The remaining notes are on the crystal's structure and ground state.", "Pr is calculated as trivalent, with its 4f electrons held in the core, so their moment and levels are left out. Its PAW file is pslibrary's, regenerated with an added f projector that was set by agreement with VASP."], "values": {"mean_surface_energy_J_per_m2": 0.85, "work_function_eV": [4.1, 4.29], "mean_tensile_surface_stress_averaged_over_directions_N_per_m": 1.3, "outer_atoms_move_out_from_slab_middle_A": [{"Ge": 0.02}, {"Ge": {"least": -0.38, "greatest": 0.12}}]}, "structure": {"cell": {"a": 8.359, "b": 8.772, "c": 10.779, "beta": 101.61}, "sites": [["Pr", "8j", 0.0867, 0.2475, 0.3361], ["Al", "4i", 0.1994, 0, 0.8054], ["Ge", "4i", 0.0705, 0, 0.1128], ["Ge", "4i", 0.1456, 0, 0.5637], ["Ge", "4i", 0.3624, 0, 0.4195], ["Ge", "4i", 0.489, 0, 0.1134], ["Ge", "8j", 0.2195, 0.2882, 0.8868]], "relaxed_in": "r²SCAN", "starting_structure": "a calculated one from the Materials Project", "slab": {"atoms": 36, "thickness_A": 11.1, "surface_cell": {"a": 6.06, "b": 11.61, "gamma": 98.9}}}, "ground_state": {"method": "r²SCAN", "program": "our DFT code", "energy_above_hull_meV_per_atom": 19, "magnetic_order_without_4f_moments": "none"}, "notes_on_the_results": {"notes": ["Another cut of this face gives 0.92 J/m², as the mean of its two sides."]}, "run_times": {"this_property": ["The learned potential PET-OMat, first guess at the structure, which DFT may not use (18 atoms): 10 s on 4 vCPUs (AMD EPYC).", "The learned potential PET-OMat, screening and relaxations of candidate slabs, 3 runs (at most 112 atoms): from 2.5 min (1 face) to 6.4 min (14 faces) on 16 vCPUs (Intel Xeon), summing to 11 min.", "Our DFT code, r²SCAN relaxation in a fixed cell, 6 runs (cell with vacuum): from 50 s (36 atoms, 24 k-points, 6 steps) to 6.3 min (72 atoms, 12 k-points, 8 steps) on 16 vCPUs, summing to 18 min.", "Our DFT code, r²SCAN single point, 10 runs: from 33 s (18 atoms, 81 k-points, cell with vacuum) to 2.8 min (36 atoms, 54 k-points, cell with vacuum) on 16 vCPUs, summing to 16 min.", "Together these used 12 vCPU-hours.", "These runs were for 6 cuts of its faces together."]}}